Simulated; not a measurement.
{"formula": "Ni6Co3S8", "space_group": "Imm2", "property": "magnetic ground state among collinear orders", "method": {"name": "r²SCAN", "program": "dft", "known_error": "On metals of V to Ni other than oxides and halides in our tests, it told rightly whether a magnet has a net moment or is an antiferromagnet in 82 of 96, made strong magnets' net moments 14% too large on average, and gave moments to 13 of 22 that have no magnetic order. Its competing phases and elements may have used any of our builds. Put on one zero, their energies agreed within 0.13 meV per atom in nine of ten, but about one magnetic run in fifty ended in another state."}, "notes": ["The moments are spins alone, and a site's is that within a sphere whose radius is about 0.4 of its atom's shortest bond.", "A label such as Ni1 counts that element's sites, in the structure's order.", "The polarisation is averaged over about 0.1 eV.", "Moments that are too large can reverse the polarisation's sign, as they do in iron.", "In our tests r²SCAN made most magnetic metals' net moments too large, a few by over half. A weak moment can be several times too large, and even a large one may not be real."], "caution": "Some of these results are doubtful; see the notes after them.", "structure": {"cell": {"a": 7.028, "b": 7.025, "c": 9.96}, "sites": [["Ni", "4c", 0.2541, 0, -0.0008], ["Ni", "4d", 0, 0.2534, 0.2523], ["Ni", "4d", 0, 0.2539, 1], ["Co", "2a", 0, 0, 0.6307], ["Co", "4c", 0.251, 0, 0.2516], ["S", "2a", 0, 0, 0.3847], ["S", "2a", 0, 0, 0.8681], ["S", "2b", 0, 0.5, 0.3754], ["S", "2b", 0, 0.5, 0.8724], ["S", "8e", 0.2394, 0.2426, 0.6279]], "relaxed_in": "r²SCAN", "starting_structure": "a calculated one from the Materials Project"}, "values": {"magnetic_order": "ferrimagnetic", "kind_of_order_is_decided_in_this_method": false, "net_moment_μB_per_formula_unit": 1.84, "magnetisation_T": 0.087, "site_moments_μB": {"Ni1": [0.18, 0.01], "Ni2": 0.04, "Ni3": 0.1, "Co1": 1.57, "Co2": [1.01, -1.23], "S2": 0.03}, "spin_polarisation_at_fermi_level_percent": 35, "list_of_orders": [{"order": "the ground state's order (spins opposed in all of the Co2–Co2 pairs at 3.51 Å and half of the Co1–Co2 pairs at 4.11 Å)", "energy_meV_per_magnetic_atom": -5.1}, {"order": "spins opposed in none of the Co2–Co2 pairs at 3.51 Å and all of the Co1–Co2 pairs at 4.11 Å", "energy_meV_per_magnetic_atom": 0}, {"order": "no moments", "energy_meV_per_magnetic_atom": 122}]}, "ground_state": {"method": "r²SCAN", "program": "dft", "energy_above_hull_meV_per_atom": 22}, "notes_on_the_results": {"notes": ["By their coarse meshes of k-points, the list's energies can be several meV off.", "The magnetic order is undecided, since most of the net moment is that of Co spins, alone or in chains or layers, on which the other spins' couplings largely cancel, and no order was obtained that differs only in that these alternate. The values are for the one that ends lowest. Spins are opposed in all of the Co2–Co2 pairs at 3.50 Å and in all at 3.53 Å.", "This is the lowest state found from 21 collinear starts. The list's distances and energies, per Co, are from rougher runs with fewer k-points, on the structure relaxed from parallel spins. With the two compared states relaxed and with the full k-points, this state lies 6.6 meV per Co below the state that parallel spins led to. Some spins of a parallel start turned over by themselves, so there is no relaxed parallel state to compare with."]}}